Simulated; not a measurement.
{"formula": "Sr2Mg3Au6", "space_group": "R-3c", "property": "electric field gradients and quadrupole couplings", "method": {"name": "r²SCAN", "program": "dft", "known_error": "These runs use's own PAW data, which differ from the ground state's."}, "notes": ["The gradients are for atoms at rest. Vzz is the tensor's principal value of largest size. A coupling is the size of eQVzz/h, for the isotope's tabulated quadrupole moment Q (Stone, IAEA, INDC(NDS)-0833, 2021).", "Spin–orbit coupling is left out, which can move the gradients at and beside Au. In our tests it moved some heavy elements' by next to nothing, and Bi's in Bi₂Se₃ by over half."], "caution": "Some of these results are doubtful; see the notes after them.", "structure": {"cell": {"a": 8.648, "c": 22.568}, "sites": [["Sr", "12c", 0, 0, 0.0947], ["Mg", "18e", 0.2057, 0, 0.25], ["Au", "36f", 0.0088, 0.3659, 0.3524]], "relaxed_in": "r²SCAN", "starting_structure": "a guess, made by putting other elements into another crystal's structure, and relaxing or resizing it with learned potentials"}, "values": {"sites": {"Sr": {"Vzz_1e21_V_per_m2": 2.69, "asymmetry": 0.0, "isotope": "87Sr", "quadrupole_coupling_size_MHz": 19.8, "highest_NQR_line_MHz": 3.31}, "Mg": {"Vzz_1e21_V_per_m2": 1.58, "asymmetry": 0.82, "isotope": "25Mg", "quadrupole_coupling_size_MHz": 7.59, "highest_NQR_line_MHz": 2.07}, "Au": {"Vzz_1e21_V_per_m2": 12.8, "asymmetry": 0.46, "Vzz_axis": "at 58° to its shortest bond (to Mg)", "isotope": "197Au", "quadrupole_coupling_size_MHz": 169, "highest_NQR_line_MHz": 87.5}}}, "ground_state": {"method": "r²SCAN", "program": "dft", "energy_above_hull_meV_per_atom": 41, "magnetic_order": "none"}, "notes_on_the_results": {"notes": ["By Löwdin's projections in the DFT code, Au's d orbitals hold 9.78 electrons, and dxy + dx²−y² − (dxz + dyz)/2 − dz² is 0.00, with z along the axis of Vzz. These counts move charge from anions to cations, so they compare only between sites with like neighbours, and to about 0.03 electron. A positive imbalance makes Vzz more positive, but uneven p orbitals, which aren't counted, often outweigh it.", "The gradient at Au is less sure than the known error says. Those of linear gold(I) were 11 to 38% too small, and those of square-planar gold(III) up to 1.9 mm/s off, most of all where the measured one is near zero.", "At Sr and Mg, a coarser mesh of k-points may change the gradient by up to a quarter, or by 0.04 × 10²¹ V/m² where it is small.", "Where the asymmetry is near 1, Vzz's sign and axis say little."]}, "run_times": {"this_property": ["r²SCAN single point with electric field gradients (22 atoms, 432 k-points): 3.0 min on 4 vCPUs (Intel Xeon).", "r²SCAN single point with electric field gradients on a coarser k-mesh as a check (22 atoms, 6×6×6 k-mesh): 50 s on 4 vCPUs (Intel Xeon).", "r²SCAN single point (22 atoms, 6×6×6 k-mesh): 29 s on 16 vCPUs (Intel Xeon).", "Together these used 23 vCPU-minutes."]}}